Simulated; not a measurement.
{"material": "SrTi₀.₇₅Ge₀.₂₅O₃/KSbO₃ on SrTi₀.₇₅Ge₀.₂₅O₃(001)", "family": "junctions of perovskite oxides", "design": {"substrate": "SrTi0.75Ge0.25O3", "face": "001", "first": "SrTi0.75Ge0.25O3", "second": "KSbO3"}, "junction": "SrTi₀.₇₅Ge₀.₂₅O₃/KSbO₃ on SrTi₀.₇₅Ge₀.₂₅O₃(001)", "structure": "perovskite", "substrate": "SrTi₀.₇₅Ge₀.₂₅O₃", "face": "(001)", "method": {"program": "dft", "version": "0.2.0 for most permittivities and relaxations of superlattices", "settings": "PAW at 520 eV. Each layer is relaxed in r²SCAN as a strained bulk crystal. Its band edges are those of a dielectric-dependent hybrid, which is PBE0 with its share of exact exchange set once to the inverse of the layer's electronic permittivity in r²SCAN. r²SCAN adds the shifts from a finer k-mesh and from spin–orbit coupling. The potentials at the atoms of an r²SCAN superlattice line up the two layers, whose middles are held while the interfaces relax, and the barriers are the mean of its two interfaces'."}, "check_against_measurements": {"summary": "The barrier for holes was compared with five measured junctions (Schafranek et al., 2011; Treske et al., 2015; Baniecki et al., 2017; Kim et al., 2019; Hoffmann et al., 2026), which are too few for a verdict. Two of the five are photoemission values that their authors think 0.3 and 0.4 eV too small, and two more junctions were left out since laboratories disagree. Its mean error was 0.58 eV in a value, more than the measured values' mean size of 0.34 eV, and 0.43 eV in a change between two junctions, which beats predicting no change (0.73 eV) only through one of the five. Two barriers calculated as 1.1 eV were measured as 0.16 and 0.30 eV, and one calculated as −0.54 eV as 0.15 eV. HSE06, which hadn't been chosen beforehand, did better on the same five, with 0.37 eV in a value and 0.16 eV in a change. The barrier for electrons did worse than predicting no change, with a mean error of 1.2 eV on six junctions, whose values were derived from valence offsets and gaps, or from tunnelling fits that their authors call underestimates (Kim et al., 2017 and 2019; Cho et al., 2021). Alloys and the gaps are unchecked.", "properties": {"barrier for holes": {"bar": "missed, with too few cases, an error in a change of 0.43 eV, against a bar of 0.35 and 0.73 for predicting no change, and an error in a value of 0.58 eV, against a bar of 0.17", "least_change_taken_as_resolved": "0.75 eV"}}, "failed": {"barrier for electrons": "an error in a change of 0.83 eV, against a bar of 0.13 and 0.27 for predicting no change"}}, "warnings": "An alloy is one small ordered cell, the interfaces are undoped, and the atoms don't vibrate. Whether a layer could be grown, or would relax its strain, separate or take another structure, is untested. Each bulk layer keeps a centre of inversion, so a ferroelectric is calculated unpolarised. The superlattice's free planes can polarise. In five junctions with a titanate, barring their moves in the plane changed the r²SCAN line-up by up to 0.05 eV. Relaxed in the DFT code's r²SCAN, eleven alloys' lattice constants lay from 0.1% below to 0.8% above the interpolated ones, so an alloy's strains can be out by that much. Two B cations in equal amounts are in rock-salt order, whose gap may be far from a random alloy's. The layers share an AO plane at one interface and a BO₂ plane at the other, and the barriers are the mean of the two. Those planes leave no charge even where the cations' valences differ, so any electron gas is left out.", "definitions": "The barrier for electrons is the second layer's conduction edge less the first's, and that for holes is the first's valence edge less the second's. Of the four methods, the last is the result, and the only one that the check against measurements speaks of. The substrate only sets the lattice in the plane. Strain is positive under tension, against a lattice that in an alloy is interpolated linearly between calculated ones.", "barriers_from_the_first_layer_into_the_second_eV": {"r²SCAN": {"electrons": -2.316, "holes": 0.475}, "HSE06": {"electrons": -2.778, "holes": 0.627}, "dielectric-dependent hybrid": {"electrons": -2.682, "holes": 0.828}, "that hybrid with spin–orbit coupling": {"electrons": -2.677, "holes": 0.828}}, "calculated_alignment": "staggered (type II)", "layers": [{"material": "SrTi₀.₇₅Ge₀.₂₅O₃", "is_an_ordered_model_of_an_alloy": true, "strains_along_the_cell_vectors_in_the_plane_percent": [0.0, 0.0], "principal_strains_in_the_plane_percent": [0.0, 0.0], "strain_along_the_growth_percent": 0.06, "mean_bonds_A": {"Ti–O": 1.953, "Ge–O": 1.907}, "mean_B_O_B_angles_degrees": {"in the plane": 175.9, "across the plane": 179.9}, "electronic_permittivity_r2scan": 5.19, "share_of_exact_exchange": 0.193, "orbitals_of_the_edges_r2scan": {"valence": {"O 2p": 0.999}, "conduction": {"Ti 3d": 0.999}}, "gap_eV": {"r²SCAN": 2.336, "HSE06": 3.438, "dielectric-dependent hybrid": 3.651, "that hybrid with spin–orbit coupling": 3.645}, "structure_before_relaxing_A": {"symbols": ["O", "O", "O", "O", "O", "O", "O", "O", "O", "O", "O", "O", "Ti", "Ti", "Ti", "Ge", "Sr", "Sr", "Sr", "Sr"], "cell": [[5.487, 0.0, 0.0], [0.0, 5.487, 0.0], [0.0, 0.0, 7.76]], "positions": [[1.234575, 1.508925, -0.193995], [3.978075, 1.234575, 0.193995], [1.508925, 4.252425, -0.193995], [4.252425, 3.978075, 0.193995], [0.274357, 0.0, 1.94], [2.469143, 2.7435, 1.94], [1.234575, 1.508925, 4.073995], [3.978075, 1.234575, 3.686005], [1.508925, 4.252425, 4.073995], [4.252425, 3.978075, 3.686005], [-0.274357, 0.0, 5.82], [3.017857, 2.7435, 5.82], [0.0, 0.0, 0.0], [2.7435, 2.7435, 0.0], [0.0, 0.0, 3.88], [2.7435, 2.7435, 3.88], [2.7435, 0.0, 1.94], [0.0, 2.7435, 1.94], [2.7435, 0.0, 5.82], [0.0, 2.7435, 5.82]]}, "structure_after_relaxing_A": {"symbols": ["O", "O", "O", "O", "O", "O", "O", "O", "O", "O", "O", "O", "Ti", "Ti", "Ti", "Ge", "Sr", "Sr", "Sr", "Sr"], "cell": [[5.487, 0.0, 0.0], [0.0, 5.487, 0.0], [-3e-06, 0.000391, 7.764717]], "positions": [[1.296714, 1.44939, 7.766078], [4.03779, 1.296503, -0.001175], [1.449207, 4.190888, 7.765892], [4.190283, 4.038, -0.001361], [-0.001139, -0.00018, 1.948512], [2.744232, 2.743825, 1.97926], [1.416898, 1.370939, 3.88144], [4.116277, 1.417159, 3.882743], [1.37072, 4.070232, 3.881975], [4.0701, 4.116451, 3.883277], [5.488136, 0.000571, 5.816206], [2.742765, 2.743565, 5.785457], [-0.0, 0.0, 0.0], [2.7435, 2.7435, 0.0], [-1e-06, 0.000195, 3.882359], [2.743499, 2.743695, 3.882359], [2.743333, 0.000222, 1.959253], [5.5e-05, 2.743612, 1.959386], [2.743664, 0.000168, 5.805464], [-5.7e-05, 2.743779, 5.805332]]}}, {"material": "KSbO₃", "is_an_ordered_model_of_an_alloy": false, "strains_along_the_cell_vectors_in_the_plane_percent": [-2.12, -2.12], "principal_strains_in_the_plane_percent": [-2.12, -2.12], "strain_along_the_growth_percent": 0.94, "mean_bonds_A": {"Sb–O": 1.964}, "mean_B_O_B_angles_degrees": {"in the plane": 171.5, "across the plane": 180.0}, "electronic_permittivity_r2scan": 4.37, "share_of_exact_exchange": 0.229, "orbitals_of_the_edges_r2scan": {"valence": {"O 2p": 0.999}, "conduction": {"O 2s": 0.163, "O 2p": 0.421, "Sb 5s": 0.407, "K 4s": 0.008}}, "gap_eV": {"r²SCAN": 0.495, "HSE06": 1.286, "dielectric-dependent hybrid": 1.797, "that hybrid with spin–orbit coupling": 1.797}, "structure_before_relaxing_A": {"symbols": ["O", "O", "O", "O", "O", "O", "O", "O", "O", "O", "O", "O", "Sb", "Sb", "Sb", "Sb", "K", "K", "K", "K"], "cell": [[5.487, 0.0, 0.0], [0.0, 5.487, 0.0], [0.0, 0.0, 8.031734]], "positions": [[1.234575, 1.508925, -0.20077], [3.978075, 1.234575, 0.20077], [1.508925, 4.252425, -0.20077], [4.252425, 3.978075, 0.20077], [0.274382, 0.0, 2.007933], [2.469118, 2.7435, 2.007933], [1.508925, 1.234575, 4.216637], [4.252425, 1.508925, 3.815097], [1.234575, 3.978075, 4.216637], [3.978075, 4.252425, 3.815097], [-0.274382, 0.0, 6.0238], [3.017882, 2.7435, 6.0238], [0.0, 0.0, 0.0], [2.7435, 2.7435, 0.0], [0.0, 0.0, 4.015867], [2.7435, 2.7435, 4.015867], [2.7435, 0.0, 2.007933], [0.0, 2.7435, 2.007933], [2.7435, 0.0, 6.0238], [0.0, 2.7435, 6.0238]]}, "structure_after_relaxing_A": {"symbols": ["O", "O", "O", "O", "O", "O", "O", "O", "O", "O", "O", "O", "Sb", "Sb", "Sb", "Sb", "K", "K", "K", "K"], "cell": [[5.487, 0.0, 0.0], [0.0, 5.487, 0.0], [0.0, -0.000128, 8.00322]], "positions": [[1.269385, 1.473988, 8.002941], [4.012885, 1.269384, 0.00028], [1.474115, 4.217488, 8.002941], [4.217615, 4.012884, 0.00028], [0.000363, -3.2e-05, 2.000805], [2.743137, 2.743468, 2.000805], [1.474115, 1.26932, 4.00189], [4.217615, 1.474052, 4.00133], [1.269385, 4.01282, 4.00189], [4.012885, 4.217552, 4.00133], [5.486637, -9.6e-05, 6.002415], [2.743863, 2.743404, 6.002415], [0.0, -0.0, 0.0], [2.7435, 2.7435, -0.0], [0.0, -6.4e-05, 4.00161], [2.7435, 2.743436, 4.00161], [2.743538, -3.2e-05, 2.000805], [-3.8e-05, 2.743468, 2.000805], [2.743462, -9.6e-05, 6.002415], [3.8e-05, 2.743404, 6.002415]]}}], "superlattice": {"thicknesses_A": {"KSbO₃": 22.0, "SrTi₀.₇₅Ge₀.₂₅O₃": 25.2}, "atoms_held": [1, 3, 6, 8, 11, 14, 17, 20, 23, 26, 29, 31, 34, 36, 39, 42, 45, 48, 51, 53, 56, 59, 63, 66, 70, 73, 76, 79, 82, 85, 89, 92, 95, 98, 102, 105, 108, 111, 115, 118], "structure_before_relaxing_A": {"symbols": ["O", "O", "O", "O", "O", "O", "O", "O", "O", "O", "O", "O", "O", "O", "O", "O", "O", "O", "O", "O", "O", "O", "O", "O", "O", "O", "O", "O", "O", "O", "O", "O", "O", "Sb", "Sb", "Sb", "Sb", "Sb", "Sb", "Sb", "Sb", "Sb", "Sb", "Sb", "K", "K", "K", "K", "K", "K", "K", "K", "K", "K", "K", "O", "O", "O", "O", "O", "O", "O", "O", "O", "O", "O", "O", "O", "O", "O", "O", "O", "O", "O", "O", "O", "O", "O", "O", "O", "O", "O", "O", "O", "O", "O", "O", "O", "O", "O", "O", "O", "O", "O", "Ti", "Ti", "Ti", "Ti", "Ti", "Ti", "Ti", "Ti", "Ti", "Ti", "Ge", "Ge", "Ge", "Sr", "Sr", "Sr", "Sr", "Sr", "Sr", "Sr", "Sr", "Sr", "Sr", "Sr", "Sr", "Sr"], "cell": [[5.487, 0.0, 0.0], [0.0, 5.487, 0.0], [-1e-05, 0.000919, 47.244185]], "positions": [[1.269375, 1.475035, 47.243906], [1.269385, 1.473988, 8.002941], [1.269385, 1.47386, 16.006161], [4.012885, 1.269256, 8.0035], [4.012885, 1.269128, 16.00672], [1.474105, 4.218535, 47.243906], [1.474115, 4.217488, 8.002941], [1.474115, 4.21736, 16.006161], [4.217615, 4.012756, 8.0035], [4.217615, 4.012628, 16.00672], [0.000363, 5.486968, 2.000805], [0.000363, 5.48684, 10.004025], [0.000363, 5.486712, 18.007245], [2.743137, 2.743468, 2.000805], [2.743137, 2.74334, 10.004025], [2.743137, 2.743212, 18.007245], [1.474115, 1.26932, 4.00189], [1.474115, 1.269192, 12.00511], [1.474115, 1.269064, 20.00833], [4.217615, 1.474052, 4.00133], [4.217615, 1.473924, 12.00455], [4.217615, 1.473796, 20.00777], [1.269385, 4.01282, 4.00189], [1.269385, 4.012692, 12.00511], [1.269385, 4.012564, 20.00833], [4.012885, 4.217552, 4.00133], [4.012885, 4.217424, 12.00455], [4.012885, 4.217296, 20.00777], [5.486637, 5.486904, 6.002415], [5.486637, 5.486776, 14.005635], [2.743863, 2.743404, 6.002415], [2.743863, 2.743276, 14.005635], [2.743863, 2.743148, 22.008855], [0.0, 0.0, -0.0], [0.0, 5.486872, 8.00322], [0.0, 5.486744, 16.00644], [2.7435, 2.743372, 8.00322], [2.7435, 2.743244, 16.00644], [0.0, 5.486936, 4.00161], [0.0, 5.486808, 12.00483], [0.0, 5.48668, 20.00805], [2.7435, 2.743436, 4.00161], [2.7435, 2.743308, 12.00483], [2.7435, 2.74318, 20.00805], [2.743538, 5.486968, 2.000805], [2.743538, 5.48684, 10.004025], [2.743538, 5.486712, 18.007245], [5.486962, 2.743468, 2.000805], [5.486962, 2.74334, 10.004025], [5.486962, 2.743212, 18.007245], [2.743462, 5.486904, 6.002415], [2.743462, 5.486776, 14.005635], [3.8e-05, 2.743404, 6.002415], [3.8e-05, 2.743276, 14.005635], [3.8e-05, 2.743148, 22.008855], [1.296716, 1.448745, 23.951395], [1.296713, 1.449136, 31.716112], [1.29671, 1.449527, 39.480829], [4.037789, 1.296249, 23.948859], [4.037786, 1.29664, 31.713576], [4.037783, 1.297031, 39.478293], [4.03778, 1.297422, 47.24301], [1.449209, 4.190243, 23.951209], [1.449206, 4.190634, 31.715926], [1.449203, 4.191025, 39.480643], [4.190282, 4.037746, 23.948673], [4.190279, 4.038137, 31.71339], [4.190276, 4.038528, 39.478107], [4.190273, 4.038919, 47.242824], [5.48586, 5.486566, 25.898546], [5.485857, 5.486957, 33.663263], [5.485854, 5.487348, 41.42798], [2.744231, 2.743571, 25.929294], [2.744228, 2.743962, 33.694011], [2.744225, 2.744353, 41.458728], [1.416897, 1.370685, 27.831474], [1.416894, 1.371076, 35.596191], [1.416891, 1.371467, 43.360908], [4.116276, 1.416905, 27.832777], [4.116273, 1.417296, 35.597494], [4.11627, 1.417687, 43.362211], [1.370719, 4.069978, 27.832009], [1.370716, 4.070369, 35.596726], [1.370713, 4.07076, 43.361443], [4.070099, 4.116197, 27.833311], [4.070096, 4.116588, 35.598028], [4.070093, 4.116979, 43.362745], [0.001138, 5.486926, 22.001523], [0.001135, 5.487317, 29.76624], [0.001132, 5.487708, 37.530957], [0.001129, 0.001099, 45.295674], [2.742764, 2.743311, 29.735491], [2.742761, 2.743702, 37.500208], [2.742758, 2.744093, 45.264925], [-1e-06, 5.486746, 23.950034], [-4e-06, 5.487137, 31.714751], [-7e-06, 5.487528, 39.479468], [2.743499, 2.743246, 23.950034], [2.743496, 2.743637, 31.714751], [2.743493, 2.744028, 39.479468], [2.7435, 2.7435, -0.0], [-2e-06, 5.486941, 27.832393], [-5e-06, 5.487332, 35.59711], [-8e-06, 5.487723, 43.361827], [2.743498, 2.743441, 27.832393], [2.743495, 2.743832, 35.59711], [2.743492, 2.744223, 43.361827], [2.743332, 5.486968, 25.909287], [2.743329, 5.487359, 33.674004], [2.743326, 5.48775, 41.438721], [5.4e-05, 2.743358, 25.90942], [5.1e-05, 2.743749, 33.674137], [4.8e-05, 2.74414, 41.438854], [2.743666, 5.486523, 21.990781], [2.743663, 5.486914, 29.755498], [2.74366, 5.487305, 37.520215], [2.743657, 5.487696, 45.284932], [5.486942, 2.743525, 29.755366], [5.486939, 2.743916, 37.520083], [5.486936, 2.744307, 45.2848]]}, "structure_after_relaxing_A": {"symbols": ["O", "O", "O", "O", "O", "O", "O", "O", "O", "O", "O", "O", "O", "O", "O", "O", "O", "O", "O", "O", "O", "O", "O", "O", "O", "O", "O", "O", "O", "O", "O", "O", "O", "Sb", "Sb", "Sb", "Sb", "Sb", "Sb", "Sb", "Sb", "Sb", "Sb", "Sb", "K", "K", "K", "K", "K", "K", "K", "K", "K", "K", "K", "O", "O", "O", "O", "O", "O", "O", "O", "O", "O", "O", "O", "O", "O", "O", "O", "O", "O", "O", "O", "O", "O", "O", "O", "O", "O", "O", "O", "O", "O", "O", "O", "O", "O", "O", "O", "O", "O", "O", "Ti", "Ti", "Ti", "Ti", "Ti", "Ti", "Ti", "Ti", "Ti", "Ti", "Ge", "Ge", "Ge", "Sr", "Sr", "Sr", "Sr", "Sr", "Sr", "Sr", "Sr", "Sr", "Sr", "Sr", "Sr", "Sr"], "cell": [[5.487, 0.0, 0.0], [0.0, 5.487, 0.0], [-1e-05, 0.000919, 47.244185]], "positions": [[1.369307, 1.388046, 47.175824], [1.269385, 1.473988, 8.002941], [1.281053, 1.461606, 16.004624], [4.012885, 1.269256, 8.0035], [4.02543, 1.281716, 16.001924], [1.387066, 4.119398, 47.175338], [1.474115, 4.217488, 8.002941], [1.460896, 4.20438, 16.001632], [4.217615, 4.012756, 8.0035], [4.205516, 4.024345, 16.004674], [0.000777, 5.487429, 2.024454], [0.000363, 5.48684, 10.004025], [-0.001149, 5.486372, 17.99951], [2.743545, 2.744098, 1.995278], [2.743137, 2.74334, 10.004025], [2.742834, 2.742578, 18.002071], [1.477448, 1.263457, 3.996905], [1.474115, 1.269192, 12.00511], [1.579726, 1.162455, 20.052368], [4.224219, 1.477685, 3.99611], [4.217615, 1.473924, 12.00455], [4.281357, 1.537666, 20.009192], [1.263444, 4.010169, 3.997084], [1.269385, 4.012692, 12.00511], [1.203648, 3.947592, 20.006874], [4.009903, 4.224251, 3.996341], [4.012885, 4.217424, 12.00455], [3.906062, 4.323767, 20.05266], [5.486665, 5.487282, 6.010955], [5.486637, 5.486776, 14.005635], [2.744103, 2.743497, 6.001644], [2.743863, 2.743276, 14.005635], [2.742097, 2.743764, 21.96743], [0.000567, 0.00041, 0.053582], [0.0, 5.486872, 8.00322], [-0.000409, 5.486554, 15.998048], [2.7435, 2.743372, 8.00322], [2.743159, 2.743041, 16.000148], [0.000245, 5.487344, 4.018832], [0.0, 5.486808, 12.00483], [-0.000593, 5.486404, 19.995289], [2.743786, 2.743826, 3.993022], [2.7435, 2.743308, 12.00483], [2.742774, 2.743039, 20.003017], [2.743899, 5.487766, 1.967241], [2.743538, 5.48684, 10.004025], [2.742697, 5.486223, 17.979516], [5.487407, 2.744077, 1.967216], [5.486962, 2.74334, 10.004025], [5.486177, 2.742612, 17.983513], [2.743608, 5.487057, 5.999472], [2.743462, 5.486776, 14.005635], [0.000189, 2.743559, 5.999464], [3.8e-05, 2.743276, 14.005635], [-0.000376, 2.743444, 22.104922], [1.378376, 1.365445, 24.014917], [1.296713, 1.449136, 31.716112], [1.307748, 1.437487, 39.478215], [4.079928, 1.33764, 24.007531], [4.037786, 1.29664, 31.713576], [4.051007, 1.308646, 39.477222], [4.100842, 1.370362, 47.176038], [1.406338, 4.148888, 24.008364], [1.449206, 4.190634, 31.715926], [1.436765, 4.180565, 39.477919], [4.107765, 4.120962, 24.014158], [4.190279, 4.038137, 31.71339], [4.179655, 4.051733, 39.47691], [4.118351, 4.101844, 47.175591], [5.486001, 5.486368, 25.913726], [5.485857, 5.486957, 33.663263], [5.486946, 5.487834, 41.42476], [2.743715, 2.743571, 25.955252], [2.744228, 2.743962, 33.694011], [2.744379, 2.744733, 41.453849], [1.406589, 1.381146, 27.848371], [1.416894, 1.371076, 35.596191], [1.401106, 1.38083, 43.344097], [4.106341, 1.407782, 27.848661], [4.116273, 1.417296, 35.597494], [4.107847, 1.401823, 43.344459], [1.379807, 4.078743, 27.847473], [1.370716, 4.070369, 35.596726], [1.380244, 4.087551, 43.344422], [4.07966, 4.105439, 27.849999], [4.070096, 4.116588, 35.598028], [4.086842, 4.108434, 43.34479], [0.000338, 5.485887, 21.959124], [0.001115, 5.48708, 29.77435], [0.001132, 5.487708, 37.530957], [0.000466, 0.001698, 45.300956], [2.74189, 2.743379, 29.746433], [2.742761, 2.743702, 37.500208], [2.743884, 2.744422, 45.248133], [-0.000553, 5.486112, 23.977252], [-4e-06, 5.487137, 31.714751], [0.000323, 5.487262, 39.465034], [2.742698, 2.743134, 24.009533], [2.743496, 2.743637, 31.714751], [2.743616, 2.743717, 39.48267], [2.744124, 2.743763, 0.06727], [-0.000253, 5.486708, 27.841818], [-5e-06, 5.487332, 35.59711], [0.0004, 5.488133, 43.329403], [2.743066, 2.743281, 27.85171], [2.743495, 2.743832, 35.59711], [2.744029, 2.744576, 43.369602], [2.743136, 5.486644, 25.928896], [2.743329, 5.487359, 33.674004], [2.743855, 5.487813, 41.431325], [-0.000505, 2.743112, 25.903061], [5.1e-05, 2.743749, 33.674137], [0.000347, 2.74432, 41.431318], [2.743397, 5.487129, 22.153322], [2.743307, 5.48685, 29.760582], [2.74366, 5.487305, 37.520215], [2.744012, 5.488083, 45.258005], [5.48677, 2.743341, 29.757386], [5.486939, 2.743916, 37.520083], [5.487617, 2.744635, 45.257989]]}}, "run_times": ["r²SCAN relaxation of a strained layer in the DFT code, 4 runs (20 atoms): 41 to 72 s each on 16 vCPUs (Intel Xeon).", "r²SCAN bands and permittivity of a strained layer in the DFT code, 2 runs (20 atoms): 106 to 131 s each on 16 vCPUs (AMD EPYC, Intel Xeon).", "r²SCAN, HSE06, dielectric-dependent hybrid and spin–orbit levels of a strained layer in the DFT code, 2 runs (20 atoms): 115 to 194 s each on 16 vCPUs (AMD EPYC, Intel Xeon).", "r²SCAN relaxation of the superlattice (120 atoms): 292 s on 16 vCPUs (Intel Xeon)."]}